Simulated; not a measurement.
{"formula": "GdYPI2", "space_group": "P3m1", "property": "band gap", "method": {"name": "HSE06, without phonons or spin–orbit coupling", "program": "dft", "known_error": "In our tests HSE06 left no gap in two magnets that are measured to have one of about 1 eV or more."}, "notes": ["The calculation keeps the crystal's symmetry, so it could miss a gap that needs orbitals or charges to order, or atoms to pair.", "The remaining notes are on the crystal's structure and ground state.", "A non-collinear magnetic order, of which none was calculated, may be lower.", "Without a U, r²SCAN+rVV10 can turn an insulating oxide or halide with moments into a metal."], "caution": "The crystal's structure or ground state is in some doubt; see the notes after the results.", "values": {"band_gap_eV": 0.0}, "structure": {"cell": {"a": 4.106, "c": 10.578}, "sites": [["Gd", "1a", 0, 0, 0], ["Y", "1b", "1/3", "2/3", 0.2832], ["P", "1c", "2/3", "1/3", 0.1438], ["I", "1a", 0, 0, 0.4756], ["I", "1b", "1/3", "2/3", 0.805]], "relaxed_in": "r²SCAN+rVV10", "starting_structure": "a calculated one from the Open Quantum Materials Database"}, "ground_state": {"method": "r²SCAN+rVV10", "program": "dft", "energy_above_hull_meV_per_atom": 0, "band_gap_eV": 0.0, "band_gap_with_spin_orbit_eV": 0.0, "magnetic_order": "antiferromagnetic"}, "notes_on_the_results": {"notes": ["The remaining notes are on the crystal's structure and ground state.", "r²SCAN+rVV10 can choose the wrong magnetic order in a metal."]}, "run_times": {"this_property": ["HSE06 single point with band energies, 2 runs (20 atoms, 36 k-points, bands at 10 k-points, spin-polarised): 7.4 to 7.9 min each on 32 vCPUs (Intel Xeon).", "PBEsol+U single point, 2 runs (20 atoms, 6 k-points, spin-polarised): 22 to 26 s each on 4 vCPUs (Intel Xeon).", "PBEsol+U search for the lowest filling of the orbitals (20 atoms, 6 k-points, spin-polarised, light settings): 4.0 min on 4 vCPUs (Intel Xeon).", "Together these used 8.5 vCPU-hours."]}}